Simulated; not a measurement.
{"formula": "CsLi2(OH)3", "space_group": "P2_1/m", "property": "elastic stiffness", "method": {"name": "r²SCAN, from the stresses under strains of about 1% with the atoms relaxed, at 0 K", "program": "dft", "known_error": "In our tests of r²SCAN on semiconductors and insulators without moments, the bulk modulus was typically 6% from the measured one (167 crystals), and the shear modulus 4%, mostly too high (57)."}, "notes": ["The constants are the independent ones, in Voigt's notation, with x along a and y in the plane of a and b.", "The first three moduli are a polycrystal's, as Hill's means of Reuss's and Voigt's bounds, and they give the sound speeds and the Debye temperature. The hydrostatic bulk modulus is a single crystal's, in the limit of zero pressure. The minimum conductivity is Cahill's estimate of what vibrations alone would carry in the same solid fully disordered, at high temperature, and isn't the crystal's.", "An elastically stable crystal can still have unstable vibrations.", "The remaining notes are on the crystal's structure and ground state.", "The gap in r²SCAN is typically 20 to 30% too narrow, by our tests."], "caution": "The crystal's structure or ground state is in some doubt; see the notes after the results.", "structure": {"cell": {"a": 6.353, "b": 5.291, "c": 6.32, "beta": 106.17}, "sites": [["Cs", "2e", 0.2253, 0.25, 0.3436], ["Li", "4f", 0.3155, 0.5036, 0.8497], ["O", "2e", 0.0906, 0.25, 0.8163], ["O", "2e", 0.5705, 0.25, 0.9022], ["O", "2e", 0.712, 0.25, 0.3818], ["H", "2e", -0.0314, 0.25, 0.878], ["H", "2e", 0.6157, 0.25, 0.7692], ["H", "2e", 0.8409, 0.25, 0.5067]], "relaxed_in": "r²SCAN", "starting_structure": "a measured one from the Crystallography Open Database"}, "values": {"bulk_modulus_GPa": 27.6, "shear_modulus_GPa": 15.6, "young_modulus_GPa": 39.3, "poisson_ratio": 0.26, "elastically_stable": true, "elastic_constants_GPa": {"C11": 45.7, "C12": 15.9, "C13": 12.5, "C22": 78.8, "C23": 19.7, "C33": 44.9, "C44": 19.9, "C55": 10.0, "C66": 15.5, "C15": 1.4, "C25": -1.7, "C35": 8.1, "C46": 2.5}, "density_g_per_cm3": 3.22, "hydrostatic_bulk_modulus_GPa": 25.6, "bulk_modulus_bounds_GPa": [25.6, 29.5], "shear_modulus_bounds_GPa": [14.0, 17.2], "universal_anisotropy_index": 1.3, "bulk_over_shear_modulus": 1.77, "young_moduli_along_x_y_z_GPa": [40.7, 64.6, 31.5], "linear_compressibilities_along_x_y_z_per_TPa": [15.7, 4.41, 19.0], "longitudinal_sound_speed_km_per_s": 3.87, "transverse_sound_speed_km_per_s": 2.2, "mean_sound_speed_km_per_s": 2.45, "debye_temperature_K": 324, "minimum_lattice_thermal_conductivity_W_per_m_K": 0.91}, "ground_state": {"method": "r²SCAN", "program": "dft", "energy_above_hull_meV_per_atom": 0, "magnetic_order": "none"}, "notes_on_the_results": {"notes": ["The remaining notes are on the crystal's structure and ground state.", "Learned potentials relaxed some other structures of this formula and put them higher, and DFT didn't calculate them, so one may still be lower."]}, "run_times": {"this_property": ["r²SCAN relaxation in a fixed cell for the elastic constants, 9 runs (18 atoms, 90 k-points): from 7 s (1 step) to 14 s (5 steps) on 16 vCPUs (AMD EPYC), summing to 98 s."]}}